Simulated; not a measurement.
{"property": "binding energies and charge levels of a defect pair", "host": "monoclinic ZrO₂", "formula": "ZrO2", "space_group": "P2_1/c", "defect": "Ca on a site of Zr next to Mg on a site of Zr", "symbol": "Ca_Zr–Mg_Zr", "method": "The defects' values and the gaps are calculated by DFT, and not measured. The main ones are the hybrid HSE06's, with PBE0's and r²SCAN's beside them where those were obtained. The program is the DFT code, a plane-wave PAW code, at 420 eV, with one mean-value k-point in each supercell. In every functional the cell is held at r²SCAN's lattice, and the host's sites and the distances between them are r²SCAN's. At each charge r²SCAN relaxed many starts in the small cell (sites, bonds made or broken, spins and random moves), and the best of those in the main cell. HSE06 then relaxed the best few at the charges that might be stable, with further starts where a carrier might settle on one atom. PBE0, whose gap is wider, relaxed HSE06's lowest states again. Charged cells have Kumagai and Oba's correction (Phys. Rev. B 89, 195205), by our own code, with the static permittivity. Band edges are the perfect crystal's in the same functional, a hybrid's from a coarse mesh plus r²SCAN's change to a fine one, and they aren't shifted to the measured gap. As a check of the size, r²SCAN's lowest structures were relaxed again in the large cell. There is no spin–orbit coupling, dispersion term or vibrational energy. Each run's spin is collinear and fixed. Open shells with no net spin were tried only on dangling bonds in a covalent crystal, or where some moments had turned over by themselves. Holes on separate anions were mostly tried only with parallel spins, so their net spin is undecided.", "known_error": "Against 60 measured levels of pairs, most of them in Si and none a deep one in an oxide, this method's HSE06 missed by 0.09 eV on average and by at most 0.42, so close levels or spins may be in the wrong order, and 14 of the 60 came out metastable or at or beyond a band's edge. Against 18 measured binding energies HSE06 missed by 0.21 eV on average and by at most 0.74, nearly always binding too strongly. Other functionals' values weren't checked against measurements. Levels in wide-gap oxides and nitrides are probably less sure, since they move with the share of exact exchange. The large cell moved about 95% of r²SCAN's levels and bindings by 0.09 eV or less, though it tends to move a layered host's further. Searching 61 defects again, with three times the random moves, found a lower state in HSE06 for 5 of them, by 0.2 to 0.5 eV, and at 7 of 183 stable charges.", "definitions": "The two parts are nearest neighbours of their kinds of site, and an interstitial lies beside its partner or on an atom beside it. A binding energy is the separate parts' energy less the pair's, so it's positive where they attract. At a fixed charge the parts share it in the cheapest way that their counted states allow, which may leave a hole (h⁺) or an electron (e⁻) to the crystal. At a given Fermi level each has its own stable charge, and electrons come and go at that level. A neutral defect is the lowest of its neutral state and its charged ones with their carriers given to the crystal, at the band's edge or self-trapped. Each charge has the lowest sites, shape and spin that were found for it, so a level may join states on unlike sites. Levels are thermodynamic. Stable charges, structures and unlabelled values are HSE06's. A level at or just beyond an edge is of a localised state, and may lie inside the real gap, above all where HSE06's is too narrow. Another functional's values are for the same charges, from its own valence band, and may lie outside its own gap. They're left out where no such state was obtained in it, or its lowest isn't counted. A state isn't counted if a carrier has over 30% of its weight spread on the far half of the atoms, so shallow, hydrogen-like levels are missing, and such a donor or acceptor shows as charged across the gap. Nor is one in which the host breaks down at an extreme charge, by joining its anions with more holes than the parts bring or by further atoms leaving their sites, though most that have a milder charge's shape do count, as do most pairs with v_O at +2. Such states weren't searched in full. A state's energy is its cell's less the perfect cell's, with its electrons exchanged at the valence band's top and no reservoir for its atoms. Its nearest atoms are in Å from its middle. An atom's moment is the spin in its share of the cell, which can be a neighbour's dangling bond's. A small v is a vacancy.", "notes_with_values_in_HSE06_unless_they_name_another_method": ["Some of these results are doubtful; see the notes after them."], "band_gap_eV": {"HSE06": 5.21, "PBE0": 5.97, "r2SCAN": 4.16}, "binding_energies": {"at_fixed_charge": [{"reaction": "Ca_Zr(0) + Mg_Zr(0) → Ca_Zr–Mg_Zr(0)", "binding_eV": {"HSE06": 0.85, "PBE0": 0.85, "r2SCAN": 0.82, "r2SCAN_in_the_large_cell": 0.78}}, {"reaction": "Ca_Zr(-1) + Mg_Zr(0) → Ca_Zr–Mg_Zr(-1)", "binding_eV": {"HSE06": 1.24, "PBE0": 1.24, "r2SCAN": 1.18, "r2SCAN_in_the_large_cell": 1.14}}, {"reaction": "Ca_Zr(-2) + Mg_Zr(0) → Ca_Zr–Mg_Zr(-2)", "binding_eV": {"HSE06": 0.78, "PBE0": 0.77, "r2SCAN": 0.72, "r2SCAN_in_the_large_cell": 0.72}}, {"reaction": "Ca_Zr(-2) + Mg_Zr(-2) → Ca_Zr–Mg_Zr(-4)", "binding_eV": {"HSE06": -0.57, "PBE0": -0.57, "r2SCAN": -0.57, "r2SCAN_in_the_large_cell": -0.58}}], "by_fermi_level_in_HSE06": [{"fermi_level": "the host's own trapped hole's", "reaction": "Ca_Zr(0) + Mg_Zr(+2) + 2 e⁻ → Ca_Zr–Mg_Zr(0)", "doubt": "Undecided, since in HSE06 it would move by -1.3 eV with the rearranged states that aren't counted.", "binding_eV": {"HSE06": 0.31}}, {"fermi_level": "mid-gap", "reaction": "Ca_Zr(-2) + Mg_Zr(-2) → Ca_Zr–Mg_Zr(-4)", "binding_eV": {"HSE06": -0.57}}, {"fermi_level": "the conduction band's bottom", "reaction": "Ca_Zr(-2) + Mg_Zr(-2) → Ca_Zr–Mg_Zr(-4)", "binding_eV": {"HSE06": -0.57}}], "between_neutral_defects_in_HSE06": {"binding_eV": {"HSE06": 0.85}, "with_their_carriers_in_the_crystal": []}, "further_apart_in_r2SCAN": {"charge": -4, "about": "Some pairings beyond nearest neighbours, on the nearest pair's kinds of site, each relaxed once at its spin, with no search. A negative energy means that it's bound more strongly.", "pairings": [{"sites_apart_Å": 4.56, "energy_above_the_nearest_pair_eV": {"r2SCAN": -0.11}}]}}, "stable_charges_in_HSE06": [0, -1, -2, -4], "charge_transition_levels": [{"transition": "(0/-1)", "above_valence_band_eV": {"HSE06": 1.28, "PBE0": 1.65, "r2SCAN": 0.39, "r2SCAN_in_the_large_cell": 0.41}, "below_conduction_band_in_HSE06_eV": 3.93}, {"transition": "(-1/-2)", "above_valence_band_eV": {"HSE06": 1.31, "PBE0": 1.7, "r2SCAN": 0.68, "r2SCAN_in_the_large_cell": 0.66}, "below_conduction_band_in_HSE06_eV": 3.9}, {"transition": "(-2/-4)", "above_valence_band_eV": {"HSE06": 2.03, "PBE0": 2.41, "r2SCAN": 1.21, "r2SCAN_in_the_large_cell": 1.22}, "below_conduction_band_in_HSE06_eV": 3.18}], "levels_of_metastable_charges_between": [{"transition": "(-2/-3)", "above_valence_band_eV": {"HSE06": 2.27, "r2SCAN": 1.29}, "below_conduction_band_in_HSE06_eV": 2.94}, {"transition": "(-3/-4)", "above_valence_band_eV": {"HSE06": 1.79, "r2SCAN": 1.13}, "below_conduction_band_in_HSE06_eV": 3.42}], "parts_alone": {"Ca_Zr": {"stable_charges_in_HSE06": [0, -2], "charge_transition_levels": [{"transition": "(0/-2)", "above_valence_band_eV": {"HSE06": 1.26, "PBE0": 1.64, "r2SCAN": 0.49, "r2SCAN_in_the_large_cell": 0.5}, "below_conduction_band_in_HSE06_eV": 3.95}], "levels_of_metastable_charges_between": [{"transition": "(0/-1)", "above_valence_band_eV": {"HSE06": 1.67, "PBE0": 2.05, "r2SCAN": 0.75, "r2SCAN_in_the_large_cell": 0.77}, "below_conduction_band_in_HSE06_eV": 3.54}, {"transition": "(-1/-2)", "above_valence_band_eV": {"HSE06": 0.85, "PBE0": 1.23, "r2SCAN": 0.23, "r2SCAN_in_the_large_cell": 0.24}, "below_conduction_band_in_HSE06_eV": 4.36}]}, "Mg_Zr": {"stable_charges_in_HSE06": [2, 1, 0, -2], "charge_transition_levels": [{"transition": "(+2/+1)", "above_valence_band_eV": {"HSE06": 0.23, "PBE0": 0.61}, "below_conduction_band_in_HSE06_eV": 4.98}, {"transition": "(+1/0)", "above_valence_band_eV": {"HSE06": 0.66, "PBE0": 1.04}, "below_conduction_band_in_HSE06_eV": 4.55}, {"transition": "(0/-2)", "above_valence_band_eV": {"HSE06": 1.36, "PBE0": 1.74, "r2SCAN": 0.57, "r2SCAN_in_the_large_cell": 0.57}, "below_conduction_band_in_HSE06_eV": 3.85}], "levels_of_metastable_charges_between": [{"transition": "(0/-1)", "above_valence_band_eV": {"HSE06": 1.71, "PBE0": 2.09, "r2SCAN": 0.77, "r2SCAN_in_the_large_cell": 0.79}, "below_conduction_band_in_HSE06_eV": 3.5}, {"transition": "(-1/-2)", "above_valence_band_eV": {"HSE06": 1.0, "PBE0": 1.39, "r2SCAN": 0.36, "r2SCAN_in_the_large_cell": 0.35}, "below_conduction_band_in_HSE06_eV": 4.2}]}}, "states": [{"method": "HSE06", "charge": 0, "stable_for_fermi_levels_eV": [0.0, 1.28], "net_spin_μB": 0, "structure": "One O lies between the sites, with 2 O at 1.40 to 1.42 Å, 1 Mg at 2.01 Å and 1 Zr at 2.65 Å. One Ca lies on a 7-fold site of Zr, with 6 O at 2.19 to 2.35 Å. One Mg lies 0.79 Å from a 7-fold site of Zr, with 5 O at 1.95 to 2.03 Å. A 3-fold site of O is empty, 1.56 Å from the O, 2.18 Å from the Ca and 2.70 Å from the Mg.", "energy_eV": {"HSE06": 4643.46}, "of_which_Kumagai_Oba_correction_eV": 0, "nearest_atoms": ["O -0.14 -1.25 0.33", "Ca 1.69 1.83 -0.47", "Mg -2.03 -0.77 -0.14", "O 0.04 -2.36 -0.51", "O -0.27 -1.68 1.68", "O -2.06 0.64 -1.49", "O -2.87 -2.09 1.06", "O -2.43 -1.99 -1.69", "O -2.42 0.69 1.22", "O -0.26 2.78 -0.73", "O 2.44 3.32 1.07", "O 0.78 0.89 -2.33", "O 2.88 3.35 -1.71", "O 3.33 0.52 -1.51", "O 2.71 0.59 1.25", "Zr 1.41 -0.48 2.34", "O 0.06 0.96 2.80", "O 2.37 -2.05 0.99", "O -4.65 0.15 0.26", "Zr -3.54 1.78 -0.46"], "next_state_found": {"method": "HSE06", "higher_by_eV": {"HSE06": 0.05}, "net_spin_μB": 0, "structure": "One O lies between the sites, with 2 O at 1.42 Å and 2 Zr at 2.44 to 2.57 Å. One Ca lies on a 7-fold site of Zr, with 6 O at 2.19 to 2.35 Å. One Mg lies 0.48 Å from a 7-fold site of Zr, with 7 O at 1.99 to 2.49 Å. A 3-fold site of O is empty, 2.89 Å from the O, 2.20 Å from the Ca and 2.45 Å from the Mg."}}, {"method": "HSE06", "charge": -1, "stable_for_fermi_levels_eV": [1.28, 1.31], "net_spin_μB": 1, "structure": "One O lies between the sites, with 1 O at 1.30 Å and 1 Mg at 2.06 Å. One Ca lies on a 7-fold site of Zr, with 6 O at 2.19 to 2.34 Å. One Mg lies 0.43 Å from a 7-fold site of Zr, with 7 O at 2.02 to 2.44 Å. A 3-fold site of O is empty, 1.34 Å from the O, 2.14 Å from the Ca and 2.38 Å from the Mg. Its largest moments, in μB, are 0.54 on O and 0.38 on O.", "energy_eV": {"HSE06": 4644.74}, "of_which_Kumagai_Oba_correction_eV": 0.254, "nearest_atoms": ["O 0.12 -0.97 -0.33", "Ca 1.48 1.72 -0.31", "Mg -1.87 -0.87 0.20", "O -0.01 -2.25 -0.56", "O -3.12 -2.11 1.18", "O -2.62 0.63 1.39", "O -2.24 0.54 -1.28", "O -0.47 2.68 -0.54", "O -2.54 -2.07 -1.50", "O -0.68 -1.59 1.99", "O 2.22 3.22 1.23", "O 0.62 0.89 -2.26", "Zr 1.04 -0.65 2.48", "O 2.67 3.27 -1.54", "O 2.44 0.47 1.42", "O 3.13 0.43 -1.35", "O -0.14 0.96 2.99", "O 2.14 -2.17 1.17", "O 2.56 -2.08 -1.49", "O 0.18 -1.71 -3.23"], "next_state_found": {"method": "HSE06", "higher_by_eV": {"HSE06": 0.15}, "net_spin_μB": 1, "structure": "One Ca lies on a 7-fold site of Zr, with 7 O at 2.23 to 2.48 Å. One O lies between the sites, with 1 O at 1.31 Å, 1 Mg at 2.32 Å, 1 Ca at 2.48 Å and 1 Zr at 2.62 Å. One Mg lies 0.36 Å from a 7-fold site of Zr, with 7 O at 1.98 to 2.50 Å. A 3-fold site of O is empty, 2.10 Å from the Ca, 1.37 Å from the O and 2.36 Å from the Mg. Its largest moments, in μB, are 0.50 on O and 0.42 on O."}}, {"method": "HSE06", "charge": -2, "stable_for_fermi_levels_eV": [1.31, 2.03], "net_spin_μB": 0, "structure": "One O lies between the sites, with 1 O at 1.46 Å, 1 Mg at 2.00 Å and 2 Zr at 2.12 to 2.78 Å. One Mg lies 0.42 Å from a 7-fold site of Zr, with 6 O at 1.97 to 2.36 Å. One Ca lies on a 7-fold site of Zr, with 6 O at 2.20 to 2.38 Å. A 3-fold site of O is empty, 1.14 Å from the O, 2.40 Å from the Mg and 2.04 Å from the Ca.", "energy_eV": {"HSE06": 4646.052}, "of_which_Kumagai_Oba_correction_eV": 0.656, "nearest_atoms": ["O 0.94 -0.01 0.53", "Mg 1.06 -1.57 -0.72", "Ca -1.87 1.31 -0.06", "O 2.20 -0.05 1.26", "O -0.75 -2.36 -0.77", "O 2.21 -2.88 -1.72", "O 0.23 -0.51 -2.31", "Zr 0.59 1.02 2.35", "O 1.80 -2.73 0.97", "O -0.59 2.93 -0.83", "O -2.62 -0.22 -1.54", "O -1.04 2.04 1.94", "O -3.51 2.55 1.03", "O 2.73 -0.11 -1.51", "O -3.04 -0.29 1.22", "O -3.06 2.48 -1.76", "O 1.74 2.54 0.97", "Zr 3.26 1.38 -0.11", "O -0.59 -0.55 2.90"], "next_state_found": {"method": "HSE06", "higher_by_eV": {"HSE06": 0.12}, "net_spin_μB": 0, "structure": "One Ca lies on a 7-fold site of Zr, with 7 O at 2.22 to 2.51 Å. One O lies between the sites, with 1 O at 1.45 Å, 1 Mg at 2.12 Å, 1 Zr at 2.30 Å and 1 Ca at 2.51 Å. One Mg lies on a 7-fold site of Zr, with 7 O at 2.07 to 2.36 Å. A 3-fold site of O is empty, 1.99 Å from the Ca, 1.51 Å from the O and 2.29 Å from the Mg."}}, {"method": "HSE06", "charge": -3, "stable_for_fermi_levels_eV": null, "net_spin_μB": 1, "structure": "One Mg lies on a 7-fold site of Zr, with 6 O at 2.01 to 2.28 Å. One Ca lies on a 7-fold site of Zr, with 7 O at 2.21 to 2.46 Å. Those two atoms are 3.96 Å apart. Its largest moments, in μB, are 0.66 on O and 0.33 on O.", "energy_eV": {"HSE06": 4648.321}, "of_which_Kumagai_Oba_correction_eV": 1.235}, {"method": "HSE06", "charge": -4, "stable_for_fermi_levels_eV": [2.03, 5.21], "net_spin_μB": 0, "structure": "One Ca lies on a 7-fold site of Zr, with 7 O at 2.21 to 2.43 Å. One Mg lies on a 7-fold site of Zr, with 7 O at 2.03 to 2.60 Å. Those two atoms are 3.98 Å apart.", "energy_eV": {"HSE06": 4650.113}, "of_which_Kumagai_Oba_correction_eV": 1.982, "nearest_atoms": ["Ca -0.18 -1.45 1.35", "Mg 0.18 1.45 -1.35", "O -1.52 0.38 -1.62", "O -0.93 3.03 -0.52", "O 1.06 0.18 0.10", "O -0.55 2.21 -3.23", "O -2.09 -0.39 1.01", "O 1.84 2.64 -2.28", "O -1.41 -3.16 2.14", "O 0.56 0.06 2.88", "O 1.38 -0.10 -2.54", "O -1.01 -2.26 -0.66", "O 1.49 -2.72 0.28", "O 1.02 -2.65 3.09", "O 1.49 2.72 0.51"], "next_state_found": {"method": "HSE06", "higher_by_eV": {"HSE06": 0.06}, "net_spin_μB": 0, "structure": "One Ca lies on a 7-fold site of Zr, with 7 O at 2.21 to 2.42 Å. One Mg lies on a 7-fold site of Zr, with 7 O at 2.04 to 2.49 Å. Those two atoms are 3.89 Å apart."}}], "search": {"charges_tried": [-6, -5, -4, -3, -2, -1, 0, 1, 2], "r2SCAN_relaxations_in_the_small_cell": 497, "r2SCAN_relaxations_in_the_main_cell": 54, "HSE06_relaxations": 62}, "host_crystal": {"lattice": "relaxed in r²SCAN", "primitive_cell_Å": ["5.1540 0.0000 -0.0098", "0.0000 5.2256 0.0000", "-0.8618 0.0000 5.2606"], "atoms_Å": ["Zr 0.9036 0.2201 1.5249", "Zr 3.3885 5.0055 3.7259", "Zr 3.8195 2.8328 1.0956", "Zr 0.4727 2.3927 4.1552", "O -0.1904 3.8812 2.7459", "O 4.4826 1.3444 2.5049", "O 4.0516 1.2684 5.1352", "O 0.2405 3.9572 0.1156", "O 1.6574 0.8734 3.4432", "O 2.6348 4.3522 1.8076", "O 2.2039 3.4861 4.4379", "O 2.0883 1.7394 0.8129"], "static_permittivity_in_r2SCAN_xx_yy_zz": [22.5, 21.0, 16.8], "supercells": {"small": {"atoms": 72, "nearest_image_Å": 9.6}, "main": {"atoms": 144, "nearest_image_Å": 12.5, "matrix": [[-1, -2, -1], [1, -2, 1], [-2, 1, 1]], "k_point": [0.23, -0.23, 0.208]}, "large": {"atoms": 288, "nearest_image_Å": 16}}}, "notes_on_the_results": {"notes_with_values_in_HSE06_unless_they_name_another_method": ["Ca_Zr–Mg_Zr(0) has more of the host's atoms off their sites than at -4, so its further carriers may be held by the rearranged host as much as by the defect.", "Ca_Zr–Mg_Zr(-1) has more of the host's atoms off their sites than at -4, so its further carriers may be held by the rearranged host as much as by the defect.", "Ca_Zr–Mg_Zr(-2) has more of the host's atoms off their sites than at -4, so its further carriers may be held by the rearranged host as much as by the defect.", "Ca_Zr–Mg_Zr(+1) has a state in which atoms of the host have joined or left their sites to take the further holes, which isn't counted. It would lie under the less positive charges for a Fermi level below 0.93 eV.", "Ca_Zr–Mg_Zr(+2) has a state in which atoms of the host have joined or left their sites to take the further holes, which isn't counted. It would lie under the less positive charges for a Fermi level below 0.67 eV.", "Ca_Zr(0) has more of the host's atoms off their sites than at -2, so its further carriers may be held by the rearranged host as much as by the defect.", "Ca_Zr(+1) has a state in which atoms of the host have joined or left their sites to take the further holes, which isn't counted. It would lie under the less positive charges for a Fermi level below 0.85 eV.", "Ca_Zr(+2) has a state in which atoms of the host have joined or left their sites to take the further holes, which isn't counted. It would lie under the less positive charges for a Fermi level below 0.83 eV.", "Mg_Zr(+2) has more bonds between the host's anions than at -2, so its further holes may be held by the rearranged host as much as by the defect.", "Mg_Zr(+1) has more bonds between the host's anions than at -2, so its further holes may be held by the rearranged host as much as by the defect.", "Mg_Zr(+1) has a state in which atoms of the host have joined or left their sites to take the further holes, which isn't counted. It would lie under the less positive charges for a Fermi level below 0.91 eV. The state that is given lies 0.25 eV above it.", "Mg_Zr(+2) has a state in which atoms of the host have joined or left their sites to take the further holes, which isn't counted. It would lie under the less positive charges for a Fermi level below 0.95 eV. The state that is given lies 1.01 eV above it.", "In HSE06 the host traps a hole by itself, 0.17 eV from the band's edge, so a further one that a defect holds no more than 0.05 eV deeper isn't counted."]}, "run_times": ["search of many r²SCAN relaxations, four at a time, in the small cell, 13 runs (72 atoms): 358 to 1,621 s each on 16 vCPUs (AMD EPYC).", "r²SCAN relaxation, in the main cell, 56 runs: 39 to 397 s each on 8 vCPUs (AMD EPYC, Intel Xeon).", "HSE06 band edges, in the primitive cell (12 atoms): 15 s on 32 vCPUs (AMD EPYC).", "r²SCAN band edges, in the primitive cell, 2 runs (12 atoms): 4 to 33 s each on 32 vCPUs (AMD EPYC).", "HSE06 relaxation, in the main cell, 63 runs: 6 to 32 s each on one H100.", "r²SCAN relaxation, in the large cell, 6 runs: 4 to 14 s each on one H100.", "PBE0 relaxation, in the main cell, 6 runs: 5 to 15 s each on one H100.", "PBE0 band edges, in the primitive cell (12 atoms): 13 s on 32 vCPUs (AMD EPYC)."]}